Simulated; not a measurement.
{"series": "Core levels after adsorption of compounds of Ru on bare Si₀.₅Ge₀.₅(100), with buckled dimers (p(2×2))", "what_changes": "the ligands", "about": "These values are gathered from the members' own records, and the series may have further members that aren't given here. A pair of members is compared in the methods that have both. The methods disagree on it if two put it in opposite orders, each by more than any stated margin, and it's otherwise too close to tell if one is within that margin. Signs are counted likewise. A percentage is null where the mean size is within the margin. Agreement between methods doesn't show that they're right.", "quantities": [{"quantity": "Ru 3d5/2 binding energy from the clean face's vacuum level, in eV", "methods_and_checks": ["Plane-wave PAW DFT in VASP 6.6.1, as the difference of total energies with and without a core hole, corrected on a surface for the hole's periodic images. Each functional takes the same structure, which r²SCAN+rVV10 in our DFT code relaxed, mostly from a learned potential's proposal. Each element's binding energies are tied to one measured line, so the functionals' agreement on their size shows little, and it's their changes between members that test them. The runs have a frozen core, and on our test molecules r²SCAN's 2p shifts of Al, Si, P and S were on average 6 to 7% larger than all-electron PySCF's, by up to 0.6 eV, and some metals' were off by as large a share or more. A small shift whose initial- and final-state parts nearly cancel can be off by a larger one. A member with unlike atoms of an element gives the sort that its note names. Unless the quantity names an element, that atom can be of another element from one member to the next, as the one that binds comes first. Outside metals each face has its own zero, its vacuum level, so a change of binding energy between faces includes that of their potentials, and spectra wouldn't show it as it stands. Members can differ in their site and coverage, and their own records have the known errors."], "members": [{"member": "RuCp2", "note": "3d5/2 of Ru in RuCp2, bonded to 8 C, and to Si and Ge of the surface; its own record has a doubt; its sort is unchecked against measurements", "r²SCAN": 285.51, "HSE06": 285.45, "PBEsol": 285.31}, {"member": "Ru(EtCp)2", "note": "3d5/2 of Ru in Ru(EtCp)2, bonded to H and 6 C, and to 2 Si and Ge of the surface; its own record has a doubt; its sort is unchecked against measurements", "r²SCAN": 285.42, "HSE06": 285.33, "PBEsol": 285.19}], "agreement": {"margin": 0.1, "all methods": {"on_each_member's_sign": {"agree": 2, "disagree": 0}, "on_each_pair's_order": {"agree": 0, "disagree": 0, "too_close_to_tell": 1}}, "HSE06 against r²SCAN": {"on_each_member's_sign": {"agree": 2, "disagree": 0}, "on_each_pair's_order": {"agree": 0, "disagree": 0, "too_close_to_tell": 1}, "mean_difference": -0.075, "mean_absolute_difference_as_percent_of_the_mean_size": 0.0, "mean_absolute_difference_in_changes_between_members_as_percent_of_their_mean_size": null}, "PBEsol against r²SCAN": {"on_each_member's_sign": {"agree": 2, "disagree": 0}, "on_each_pair's_order": {"agree": 0, "disagree": 0, "too_close_to_tell": 1}, "mean_difference": -0.215, "mean_absolute_difference_as_percent_of_the_mean_size": 0.1, "mean_absolute_difference_in_changes_between_members_as_percent_of_their_mean_size": null}}}, {"quantity": "shift of the named atom's line from the free molecule's, in eV", "methods_and_checks": ["Plane-wave PAW DFT in VASP 6.6.1, as the difference of total energies with and without a core hole, corrected on a surface for the hole's periodic images. Each functional takes the same structure, which r²SCAN+rVV10 in our DFT code relaxed, mostly from a learned potential's proposal. Each element's binding energies are tied to one measured line, so the functionals' agreement on their size shows little, and it's their changes between members that test them. The runs have a frozen core, and on our test molecules r²SCAN's 2p shifts of Al, Si, P and S were on average 6 to 7% larger than all-electron PySCF's, by up to 0.6 eV, and some metals' were off by as large a share or more. A small shift whose initial- and final-state parts nearly cancel can be off by a larger one. A member with unlike atoms of an element gives the sort that its note names. Unless the quantity names an element, that atom can be of another element from one member to the next, as the one that binds comes first. Outside metals each face has its own zero, its vacuum level, so a change of binding energy between faces includes that of their potentials, and spectra wouldn't show it as it stands. Members can differ in their site and coverage, and their own records have the known errors."], "members": [{"member": "RuCp2", "note": "3d5/2 of Ru in RuCp2, bonded to 8 C, and to Si and Ge of the surface; counted from free RuCp2's Ru bonded to 10 C; its own record has a doubt; its sort is unchecked against measurements", "r²SCAN": -0.25, "HSE06": -0.31, "PBEsol": -0.41}, {"member": "Ru(EtCp)2", "note": "3d5/2 of Ru in Ru(EtCp)2, bonded to H and 6 C, and to 2 Si and Ge of the surface; counted from free Ru(EtCp)2's Ru bonded to 10 C; its own record has a doubt; its sort is unchecked against measurements", "r²SCAN": -0.06, "HSE06": -0.15, "PBEsol": -0.24}], "agreement": {"margin": 0.1, "all methods": {"on_each_member's_sign": {"agree": 1, "disagree": 0, "too_close_to_tell": 1}, "on_each_pair's_order": {"agree": 1, "disagree": 0}}, "HSE06 against r²SCAN": {"on_each_member's_sign": {"agree": 1, "disagree": 0, "too_close_to_tell": 1}, "on_each_pair's_order": {"agree": 1, "disagree": 0}, "mean_difference": -0.075, "mean_absolute_difference_as_percent_of_the_mean_size": 48.4, "mean_absolute_difference_in_changes_between_members_as_percent_of_their_mean_size": 15.8}, "PBEsol against r²SCAN": {"on_each_member's_sign": {"agree": 1, "disagree": 0, "too_close_to_tell": 1}, "on_each_pair's_order": {"agree": 1, "disagree": 0}, "mean_difference": -0.17, "mean_absolute_difference_as_percent_of_the_mean_size": 109.7, "mean_absolute_difference_in_changes_between_members_as_percent_of_their_mean_size": 10.5}}}, {"quantity": "C 1s binding energy from the clean face's vacuum level, in eV", "methods_and_checks": ["Plane-wave PAW DFT in VASP 6.6.1, as the difference of total energies with and without a core hole, corrected on a surface for the hole's periodic images. Each functional takes the same structure, which r²SCAN+rVV10 in our DFT code relaxed, mostly from a learned potential's proposal. Each element's binding energies are tied to one measured line, so the functionals' agreement on their size shows little, and it's their changes between members that test them. The runs have a frozen core, and on our test molecules r²SCAN's 2p shifts of Al, Si, P and S were on average 6 to 7% larger than all-electron PySCF's, by up to 0.6 eV, and some metals' were off by as large a share or more. A small shift whose initial- and final-state parts nearly cancel can be off by a larger one. A member with unlike atoms of an element gives the sort that its note names. Unless the quantity names an element, that atom can be of another element from one member to the next, as the one that binds comes first. Outside metals each face has its own zero, its vacuum level, so a change of binding energy between faces includes that of their potentials, and spectra wouldn't show it as it stands. Members can differ in their site and coverage, and their own records have the known errors."], "members": [{"member": "RuCp2", "note": "1s of C in RuCp2, bonded to H and 2 C, and to Si of the surface; its own record has a doubt; its sort is unchecked against measurements", "r²SCAN": 289.25, "HSE06": 289.28, "PBEsol": 289.31}, {"member": "Ru(EtCp)2", "note": "1s of C in Ru(EtCp)2, bonded to H and 2 C, and to Si of the surface; its own record has a doubt; its sort is unchecked against measurements", "r²SCAN": 289.34, "HSE06": 289.36, "PBEsol": 289.36}], "agreement": {"margin": 0.1, "all methods": {"on_each_member's_sign": {"agree": 2, "disagree": 0}, "on_each_pair's_order": {"agree": 0, "disagree": 0, "too_close_to_tell": 1}}, "HSE06 against r²SCAN": {"on_each_member's_sign": {"agree": 2, "disagree": 0}, "on_each_pair's_order": {"agree": 0, "disagree": 0, "too_close_to_tell": 1}, "mean_difference": 0.025, "mean_absolute_difference_as_percent_of_the_mean_size": 0.0, "mean_absolute_difference_in_changes_between_members_as_percent_of_their_mean_size": null}, "PBEsol against r²SCAN": {"on_each_member's_sign": {"agree": 2, "disagree": 0}, "on_each_pair's_order": {"agree": 0, "disagree": 0, "too_close_to_tell": 1}, "mean_difference": 0.04, "mean_absolute_difference_as_percent_of_the_mean_size": 0.0, "mean_absolute_difference_in_changes_between_members_as_percent_of_their_mean_size": null}}}, {"quantity": "shift from the substrate's own line, of a surface atom that the species has changed, in eV", "methods_and_checks": ["Plane-wave PAW DFT in VASP 6.6.1, as the difference of total energies with and without a core hole, corrected on a surface for the hole's periodic images. Each functional takes the same structure, which r²SCAN+rVV10 in our DFT code relaxed, mostly from a learned potential's proposal. Each element's binding energies are tied to one measured line, so the functionals' agreement on their size shows little, and it's their changes between members that test them. The runs have a frozen core, and on our test molecules r²SCAN's 2p shifts of Al, Si, P and S were on average 6 to 7% larger than all-electron PySCF's, by up to 0.6 eV, and some metals' were off by as large a share or more. A small shift whose initial- and final-state parts nearly cancel can be off by a larger one. A member with unlike atoms of an element gives the sort that its note names. Unless the quantity names an element, that atom can be of another element from one member to the next, as the one that binds comes first. Outside metals each face has its own zero, its vacuum level, so a change of binding energy between faces includes that of their potentials, and spectra wouldn't show it as it stands. Members can differ in their site and coverage, and their own records have the known errors."], "members": [{"member": "RuCp2", "note": "2p3/2 of surface Si bonded to Si and 2 Ge, and to C of the species; its own record has a doubt; its sort is unchecked against measurements", "r²SCAN": -0.05, "HSE06": -0.03, "PBEsol": -0.05}, {"member": "Ru(EtCp)2", "note": "2p3/2 of surface Si bonded to 2 Si and Ge, and to C of the species; its own record has a doubt; its sort is unchecked against measurements", "r²SCAN": 0.17, "HSE06": 0.2, "PBEsol": 0.16}], "agreement": {"margin": 0.1, "all methods": {"on_each_member's_sign": {"agree": 1, "disagree": 0, "too_close_to_tell": 1}, "on_each_pair's_order": {"agree": 1, "disagree": 0}}, "HSE06 against r²SCAN": {"on_each_member's_sign": {"agree": 1, "disagree": 0, "too_close_to_tell": 1}, "on_each_pair's_order": {"agree": 1, "disagree": 0}, "mean_difference": 0.025, "mean_absolute_difference_as_percent_of_the_mean_size": 22.7, "mean_absolute_difference_in_changes_between_members_as_percent_of_their_mean_size": 4.5}, "PBEsol against r²SCAN": {"on_each_member's_sign": {"agree": 1, "disagree": 0, "too_close_to_tell": 1}, "on_each_pair's_order": {"agree": 1, "disagree": 0}, "mean_difference": -0.005, "mean_absolute_difference_as_percent_of_the_mean_size": 4.5, "mean_absolute_difference_in_changes_between_members_as_percent_of_their_mean_size": 4.5}}}]}